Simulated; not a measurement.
{"formula": "BaCaSn", "space_group": "P4/nmm", "property": "spin–orbit splittings at the band edges", "method": {"name": "r²SCAN with spin–orbit coupling", "program": "dft", "known_error": "In our tests on 11 semiconductors with no atom heavier than tellurium, r²SCAN's split-off energies were typically 5% under the measured ones (in Carrier and Wei, arXiv:cond-mat/0403409), while its gaps are usually too narrow, and its spin splittings have had only one test against measurement (Sakano et al., arXiv:1205.3005)."}, "notes": ["The bands, and so the gap, were made self-consistent with spin–orbit coupling, with no atom moved.", "The crystal has an inversion, which with time reversal keeps every level twofold, so no band's spins are split.", "The remaining notes are on the crystal's structure and ground state.", "With spin–orbit coupling a gap in r²SCAN is usually too narrow, so it needn't be nearer the real one than the gap without."], "caution": "The crystal's structure or ground state is in some doubt; see the notes after the results.", "values": {"r²SCAN_gap_without_the_coupling_eV": 0.45, "r²SCAN_gap_with_the_coupling_eV": 0.34, "valence_top_at": "Γ", "conduction_bottom_at": "Γ", "valence_spin_splitting_meV": 0, "valence_spin_splitting_coefficient_α_eV_Å": 0, "conduction_spin_splitting_meV": 0, "conduction_spin_splitting_coefficient_α_eV_Å": 0}, "structure": {"origin_choice": 2, "cell": {"a": 5.272, "c": 8.415}, "sites": [["Ba", "2c", 0.25, 0.25, 0.3555], ["Ca", "2a", 0.75, 0.25, 0], ["Sn", "2c", 0.25, 0.25, 0.7759]], "relaxed_in": "r²SCAN", "starting_structure": "a calculated one from the Alexandria database"}, "ground_state": {"method": "r²SCAN", "program": "dft", "energy_above_hull_meV_per_atom": 11, "magnetic_order": "none"}, "notes_on_the_results": {"notes": ["Without the coupling, neither edge is a threefold level that lies clear of the other bands, so no split-off energy is given.", "The remaining notes are on the crystal's structure and ground state.", "The crystal lies 11 meV per atom above another structure of this formula, one from the Materials Project in space group Pnma.", "In r²SCAN, a gap as narrow as this crystal's is often half the real one, or less."]}, "run_times": {"this_property": ["r²SCAN+SOC single point with band energies (6 atoms, 64 k-points, with a search for the band edges over many further k-points): 11 s on 16 vCPUs (AMD EPYC)."]}}